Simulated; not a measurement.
{"film": "amorphous In–Ga oxide (In:Ga = 2:1)", "defect": "one added H", "method": "Plane-wave PAW DFT in VASP 6.6.1, with the potentials In_d, Ga_d_GW, Zn, O and H, at 450 eV, in a periodic amorphous cell of about 72 metal atoms, made self-consistent at the one k-point (¼, ¼, ¼). Each run begins with a rough one in PBEsol, which in a charged cell gives a BRMIX warning, as it starts from neutral atoms. Every run is a single point at a structure that r²SCAN relaxed in our DFT code, in a cell that a learned potential had quenched. A defect's structure is a minimum from a search about one site. It needn't be the lowest there, nor its charge the stable one. The cell has one defect for about 100 O, and a uniform background cancels any charge. Its O are matched to the perfect film's by the least movement, which also names any vacant site, and a distance from the defect is from the nearest of that site and its H. r²SCAN and LAK are meta-GGAs, and HSE06 is a screened hybrid. A shift is a core electron's binding energy, as XPS sees it, less its element's mean in the perfect cell. An initial-state shift has no hole, and is that of the depth of r²SCAN's 1s level, for the metals too. A shift with the hole comes from the cost in total energy of taking an electron from one atom's O 1s, In 3d, Ga 2p or Zn 2p shell and out of the cell, while the valence electrons relax, without spin, and the atoms and the other core electrons are held. That cost less the 1s level's depth is set against its mean over eight O, or two atoms of that metal, drawn at random from the perfect cell, and the difference is added to the initial-state shift. A defect's cell is aligned with the perfect one on the levels of the half of the atoms that lie furthest from the defect. The atoms described are any hydroxyl's O, the nearest metal to any H on metal and, where electrons are trapped, the nearby metal or pair of metals whose spheres gain most s electrons in r²SCAN. Beside an H, those must also match the metals that hold the electrons in our DFT code. If that leaves no O or no metal, the most changed one is added, which is that within 4 Å whose 1s level the defect moves most, up or down. In, Ga and Zn count as bonded to O within 2.65, 2.35 and 2.5 Å, and to H within 2.45, 2.2 and 2.25, and H to O within 1.3.", "film's_making": "The film is modelled by 8 cubic, periodic and stoichiometric cells of 180 atoms, with no surface and no hydrogen of their own. A learned potential cooled each from a melt, at 10 K/ps from 1,900 to 700 K, at no pressure. r²SCAN relaxed the cells to zero pressure, though a cube keeps a shear stress of about 1 GPa, and aged them: it put a vacancy (neutral, and +2) or a proton at each O, or a hydride beside each metal atom, relaxed, undid that and relaxed again, and kept any form that was over 0.04 eV lower with no O–O or metal–metal bond. A wider search can still find lower ones. A sputtered or ALD film isn't made so, and its structure may differ.", "known_errors": "An initial-state shift can have the wrong sign beside a defect: in our first 450 or so defects, r²SCAN's hole added 0.4 to 1.0 eV at a hydroxyl, and took 0.3 to 1.0 eV from a metal with trapped electrons, 0.2 ± 0.1 from a hydride's metal and 0.1 ± 0.2 from an O beside a vacancy. Beside a charged defect that was alone, with no free carriers, the shifts would be roughly 0.2 eV higher for each positive charge and lower for each negative one, which can be 100% of them, and that isn't added. The few drawn atoms leave the zero of the shifts with a hole unsure by about 0.04 eV, or 8% of a shift of 0.5 eV. In five defects' cells, a cutoff of 600 eV or four k-points moved r²SCAN's shifts by at most 0.01 eV, or 2% of their mean size. Between gases, such shifts were within about 5% of those of PySCF with all electrons, though each metal had only two or three gases. No larger cell was tried, and no second code has repeated a film.", "lab_check": "Against hydroxyls' measured O 1s shifts in eight crystalline hydroxides and oxyhydroxides, r²SCAN's were 14% (0.16 eV) off on average, mostly too small, which passes our bar of 25%. LAK's and HSE06's were 12% off. In amorphous InGaZnO₄, ZnGa₂O₄ and ZnAl₂O₄, seven separations of O 1s from a metal's line, less the same in that metal's own oxide, were 92% (0.23 eV) off in r²SCAN, which misses that bar, though the sources themselves scatter by 0.1 to 0.3 eV. The shifts of metal–metal bonds in GaSe and InSe had the right sign and were 33% too small, but are too few for a test. No shift at a vacancy or a hydride was checked.", "series": "XPS shifts: added H atoms in amorphous In–Ga oxide (In:Ga = 2:1)", "cell": {"name": "cell 2, site 104", "atoms_with_no_defect": "In48 Ga24 O108", "side_Å": 13.15, "film's_density_g/cm³": 6.44}, "charge": "+1", "hydrogen_is": "a hydroxyl", "atoms_within_4_Å_of_the_defect_or_described_below,_by_their_numbers_in_this_cell,_xyz_in_Å": "H 180: 0.00 0.00 0.00; O 148: 0.98 0.18 -0.06; O 116: -1.74 -0.38 -0.14; Ga 49: 1.92 -0.19 1.61; Ga 65: -1.33 -1.56 -1.54; O 86: 0.19 -2.51 -0.77; Ga 53: 1.60 1.66 -1.29; In 25: 2.04 -1.58 -1.12; O 104: 0.73 -1.44 2.32; In 9: -0.90 2.11 1.71; O 109: 0.36 2.89 0.10; O 78: 0.03 1.91 -2.35; O 88: 0.63 1.07 2.81; O 102: -0.16 -0.90 -2.96; O 93: -1.96 0.42 2.72; O 177: -2.40 2.45 0.18; In 13: -0.01 -3.20 1.36; In 47: -2.96 -1.08 1.51; O 159: 3.18 -1.35 0.65; O 138: 2.92 0.17 -1.98; In 8: -3.33 0.93 -0.90; O 163: 3.09 1.99 -0.17; Ga 54: -0.25 -0.44 3.66; O 161: -2.77 -0.52 -2.51; In 23: -1.38 0.80 -3.59; In 41: -1.23 3.51 -1.26; O 111: -1.99 -2.88 1.89", "atoms": [{"line": "O 1s of atom 148", "is": "a hydroxyl's O", "neighbours_(and_how_many_O_each_metal_has)": "Ga at 1.95 Å (5 O), Ga at 2.03 Å (6 O), In at 2.32 Å (5 O); H at 0.994 Å", "from_the_defect_Å": 0.99, "in_the_perfect_film": "Ga at 1.90 Å (5 O), Ga at 1.98 Å (6 O), In at 2.25 Å (6 O), In at 2.29 Å (6 O)", "moved_from_there_Å": 0.12, "initial-state_shift_in_r²SCAN_eV": 1.36, "of_which_the_change_from_the_perfect_film_eV": 1.19, "shift_with_the_hole_eV": {"r²SCAN": 2.08, "LAK": 2.2, "HSE06": 2.09}}, {"line": "Ga 2p of atom 53", "is": "the most changed metal within 4 Å", "neighbours": "O at 1.89, 1.91, 2.02, 2.03, 2.10 and 2.23 Å; nearest metal Ga at 2.99 Å", "from_the_defect_Å": 2.65, "in_the_perfect_film": "O at 1.91, 1.96, 1.98, 2.06, 2.09 and 2.12 Å; nearest metal Ga at 3.00 Å", "moved_from_there_Å": 0.06, "initial-state_shift_in_r²SCAN_eV": 0.28, "of_which_the_change_from_the_perfect_film_eV": 0.27, "shift_with_the_hole_eV": {"r²SCAN": 0.26, "LAK": 0.32, "HSE06": 0.28}}], "other_atoms_within_4_Å": {"columns": "the atom (and its neighbours), its distance from the defect in Å, its initial-state shift in r²SCAN, and the change in that from the perfect film, in eV", "rows": ["O 116 (In2Ga, was In3Ga) 1.78 0.15 -0.34", "Ga 49 (5 O) 2.51 0.31 0.26", "Ga 65 (5 O) 2.57 0.13 -0.13", "O 86 (In3Ga) 2.63 0.12 0.00", "In 25 (5 O, was 6 O) 2.82 -0.04 0.09", "O 104 (InGa2) 2.82 -0.21 -0.04", "In 9 (6 O) 2.86 0.40 -0.17", "O 109 (In2Ga2) 2.91 0.35 0.02", "O 78 (In3Ga) 3.03 -0.14 0.10", "O 88 (InGa3) 3.07 -0.06 0.08", "O 102 (InGa2, was In2Ga2) 3.09 0.43 0.02", "O 93 (In3Ga) 3.37 0.01 -0.06", "O 177 (In3Ga) 3.43 0.13 -0.27", "In 13 (6 O) 3.47 -0.48 -0.10", "In 47 (6 O) 3.49 -0.41 0.03", "O 159 (InGa2) 3.52 0.10 0.10", "O 138 (In2Ga2) 3.53 0.18 0.10", "In 8 (6 O) 3.57 0.16 -0.21", "O 163 (InGa2) 3.68 -0.46 0.11", "Ga 54 (6 O) 3.69 -0.12 0.00", "O 161 (In2Ga2) 3.77 0.47 -0.20", "In 23 (6 O, was 7 O) 3.93 0.45 -0.12", "In 41 (6 O) 3.93 0.09 -0.05", "O 111 (In3) 3.98 -0.33 -0.18"]}, "initial-state_shifts_in_r²SCAN_of_the_cell's_107_O_other_than_a_hydroxyl's": {"mean_change_from_the_perfect_film_of_the_14_within_4_Å_eV": -0.04, "greatest_eV": {"here": 0.77, "at_the_same_sites_in_the_perfect_film": 0.73}, "number_over_+0.8_eV": {"here": 0, "at_the_same_sites_in_the_perfect_film": 0}}, "rough_addition_to_the_shifts_beside_the_defect_if_it_were_alone,_with_no_background_or_free_carriers,_as_a_point_charge_in_the_film's_calculated_static_permittivity_eV": 0.17, "mean_seconds_for_one_hole_on_16_vCPUs,_with_the_last_two_starting_from_r²SCAN's_orbitals": {"the start in PBEsol": 268, "r²SCAN": 383, "LAK": 639, "HSE06": 2532}, "run_times": ["r²SCAN ground state, with core levels and field gradients, in VASP, 2 runs (180 to 181 atoms): 599 to 943 s each on 16 vCPUs (AMD EPYC, Intel Xeon).", "single points with a core hole in r²SCAN, then LAK, then HSE06, in VASP, 2 runs (181 atoms): 3,666 to 3,981 s each on 16 vCPUs (Intel Xeon).", "LAK ground state, with core levels and field gradients, in VASP (181 atoms): 1,163 s on 16 vCPUs (Intel Xeon).", "HSE06 ground state, with core levels and field gradients, in VASP (181 atoms): 3,156 s on 16 vCPUs (AMD EPYC)."]}